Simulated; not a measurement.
{"formula": "K2SrFeO4", "space_group": "I-4", "property": "band gap", "method": {"name": "HSE06, without phonons or spin–orbit coupling", "program": "dft", "known_error": "In our tests on 44 magnetic insulators of 3d metals, HSE06 missed the measured gap, mostly an edge of absorption, by 0.7 eV on average, and was usually too wide."}, "notes": ["Whether the gap is direct is judged in the zone of the magnetic cell, which is 4 times as large as the crystal's primitive cell and folds its bands.", "Excitations within a partly filled d shell can absorb light far below this gap.", "The remaining notes are on the crystal's structure and ground state.", "r²SCAN+U can choose the wrong magnetic order, or give one to a crystal that really has none."], "structure": {"cell": {"a": 6.104, "c": 7.405}, "sites": [["K", "2a", 0, 0, 0], ["K", "2c", 0, 0.5, 0.25], ["Sr", "2b", 0, 0, 0.5], ["Fe", "2d", 0, 0.5, 0.75], ["O", "8g", 0.1774, 0.2909, 0.6603]], "relaxed_in": "r²SCAN+U (U = 2.5 eV on Fe)", "starting_structure": "a calculated one from the Alexandria database"}, "values": {"band_gap_eV": 3.11, "gap_type": "direct", "least_direct_gap_eV": 3.11, "sizes_of_the_largest_moments_within_atomic_spheres_μB": {"Fe": 3.04, "O": 0.12}}, "ground_state": {"method": "r²SCAN+U", "program": "dft", "energy_above_hull_meV_per_atom": 66, "band_gap_eV": 1.84, "magnetic_order": "antiferromagnetic"}, "run_times": {"this_property": ["HSE06 single point with band energies (32 atoms, 16 k-points, bands at 2 k-points, spin-polarised): 52 s on 16 vCPUs (AMD EPYC)."]}}